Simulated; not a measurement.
{"formula": "Pt6B", "space_group": "C2/c", "property": "electric field gradients and quadrupole couplings", "method": {"name": "r²SCAN", "program": "dft", "known_error": "These runs use's own PAW data, which differ from the ground state's."}, "notes": ["The gradients are for atoms at rest. Vzz is the tensor's principal value of largest size. A coupling is the size of eQVzz/h, for the isotope's tabulated quadrupole moment Q (Stone, IAEA, INDC(NDS)-0833, 2021). A site's number counts its element's sites in the structure's order.", "Spin–orbit coupling is left out, which can move the gradients at and beside Pt. In our tests it moved some heavy elements' by next to nothing, and Bi's in Bi₂Se₃ by over half."], "caution": "Some of these results are doubtful; see the notes after them.", "values": {"sites": {"Pt1": {"Vzz_1e21_V_per_m2": 2.26, "asymmetry": 0.52, "Vzz_axis": "at 16° to its shortest bond (to B)"}, "Pt2": {"Vzz_1e21_V_per_m2": 4.25, "asymmetry": 0.58, "Vzz_axis": "towards a neighbouring B"}, "Pt3": {"Vzz_1e21_V_per_m2": 2.95, "asymmetry": 0.36, "Vzz_axis": "towards a neighbouring B"}, "B": {"Vzz_1e21_V_per_m2": 0.04}}}, "structure": {"cell": {"a": 5.006, "b": 8.58, "c": 9.505, "beta": 99.73}, "sites": [["Pt", "8f", 0.1144, 0.0809, 0.1223], ["Pt", "8f", 0.1307, 0.4086, 0.1206], ["Pt", "8f", 0.1304, 0.2468, 0.6217], ["B", "4e", 0, 0.5795, 0.25]], "relaxed_in": "r²SCAN", "starting_structure": "a calculated one, made by putting other elements into a structure from the Materials Project or the Crystallography Open Database and relaxing it with the learned potential PET-OMat"}, "ground_state": {"method": "r²SCAN", "program": "dft", "energy_above_hull_meV_per_atom": 40, "magnetic_order": "none"}, "notes_on_the_results": {"notes": ["At Pt1, a coarser mesh of k-points changes the gradient by 15%.", "At Pt2, a coarser mesh of k-points changes the gradient by 5%.", "At Pt3, a coarser mesh of k-points changes the gradient by 8%.", "By Löwdin's projections in the DFT code, Pt1's d orbitals hold 8.96 electrons, and dxy + dx²−y² − (dxz + dyz)/2 − dz² is +0.13, with z along the axis of Vzz; Pt2's d orbitals hold 8.97 electrons, and dxy + dx²−y² − (dxz + dyz)/2 − dz² is +0.18, with z along the axis of Vzz; Pt3's d orbitals hold 8.97 electrons, and dxy + dx²−y² − (dxz + dyz)/2 − dz² is +0.16, with z along the axis of Vzz. These counts move charge from anions to cations, so they compare only between sites with like neighbours, and to about 0.03 electron. A positive imbalance makes Vzz more positive, but uneven p orbitals, which aren't counted, often outweigh it.", "The gradient at Pt1, Pt2 and Pt3 is what is left of large parts that cancel.", "At B, a coarser mesh of k-points may change the gradient by up to a quarter, or by 0.04 × 10²¹ V/m² where it is small.", "We haven't compared a gradient at Pt1, Pt2 and Pt3 with measurement, so the known error doesn't cover it.", "At B the asymmetry comes out as 0.27, and 11B's coupling and highest NQR line as 0.035 and 0.018 MHz. Only Vzz is given as a value, and it shows only that the gradient is near zero, since in a metal so small a one may be mostly the k-mesh's noise.", "The remaining notes are on the crystal's structure and ground state.", "Another structure of this formula, one from our own calculations in space group Cc, lies 31 meV per atom below the crystal."]}, "run_times": {"this_property": ["r²SCAN single point with electric field gradients (14 atoms, 1,000 k-points): 73 s on 16 vCPUs (Intel Xeon).", "r²SCAN single point with electric field gradients on a coarser k-mesh as a check (14 atoms, 500 k-points): 2.0 min on 4 vCPUs (Intel Xeon).", "r²SCAN single point (14 atoms, 500 k-points): 23 s on 16 vCPUs (AMD EPYC).", "Together these used 33 vCPU-minutes."]}}